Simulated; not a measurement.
{"step": "RuCl2(CO)3* + H* → RuCl(CO)3* + HCl*", "face": "CsCl-type RuSi(110)", "about": "Part of a network of reactions for the thermal atomic layer deposition of RuSi on itself. The slab was cut from the crystal at rev-vdW-DF2's lattice (a = 2.931 Å), and is 6.3 Å thick, with its lowest 50% of atoms held and Ru and Si outermost. In rev-vdW-DF2 it had the lowest surface energy of 8 endings of 5 low-index faces that aren't polar, each in its smallest cell, at chemical potentials midway between those of the film's equilibria with its two neighbouring solids. In rev-vdW-DF2's tests of this slab with Cl, CO and an adatom, a finer k-mesh than the energies' moved an energy of adsorption by up to 0.03 eV (1.5%), a wider cell (where the site was the same) by 0.02 eV (1.1%), and more held layers by 0.04 eV (2.2%), where the percentages are of those energies' mean size. The film is taken to be this form of the crystal, though it may grow in another, or be amorphous.", "method": "Plane-wave PAW DFT in our DFT code. rev-vdW-DF2 made the structures and vibrations, from starts that learned potentials proposed, and r²SCAN+rVV10, optB88-vdW and RPBE are single points on those structures. optB88-vdW is close kin to rev-vdW-DF2, so their agreement shows little, and RPBE has no dispersion, so it binds large fragments too weakly. A star marks what is adsorbed. Each fragment is alone in its cell on a clean face, where a film that grows is crowded and rough. Energies are electronic, with no zero-point energy unless they say so. The slab is Ru32Si32, with its lowest 32 atoms held, in a cell of 0.97 nm² by 25 Å, with a dipole correction. Its k-mesh is 2×2 shifted for structures and 3×3 for energies, which are extrapolated from a Gaussian smearing of 0.2 eV. Each energy had a search for lower electronic states. rev-vdW-DF2's also tested for a magnet, and the other methods have spin only where it found one. Wavenumbers are with the slab held still, so by the reduced mass the stretch of a bond to one of its atoms is too low, by up to about half where that atom is much the lighter. Reactants and products are each at their lowest found, and apart, from runs that aren't among those timed here. For a metal complex that any cycle doses, a whole silane, H2, O2, O3 and N2O, that is only among the forms in which it lands from the gas. Atoms count as bonded within 1.22 times the sum of their covalent radii plus 0.1 Å, and hollows of different stacking aren't told apart.", "search": "The learned potential PET-MAD began 18 scans and 40 guesses with the bonds half made, and refined the lowest, which it also tried at 24 other places. Another learned potential climbed from 32 copies of the lowest tops. DFT tried 2 of the lowest paths, and a lower one may exist. Moves between sites and conformers are taken to be faster than the step. One calculator jumped between all these structures, which is the likely cause of any warning on its trajectory's energy.", "known_errors": ["Against 15 barriers of small molecules on Ru, Rh, Ir and NiAl, derived from measurements (three are those of functionals that match molecular beams, one of them RPBE), the mean absolute error was 0.41 eV (46% of the mean size) in rev-vdW-DF2, 0.50 (55%) in r²SCAN+rVV10, 0.35 (39%) in optB88-vdW and 0.16 (18%) in RPBE. On average rev-vdW-DF2 put the 7 from the gas 0.56 eV (77%) too low, the 5 splittings on the surface 0.29 eV (31%) too low and the 3 recombinations 0.28 eV (22%) too high. In rev-vdW-DF2, 29 differences between them of over 0.2 eV (0.87 on average) were 58% off, and 86% had the right sign. So rev-vdW-DF2 missed our pass mark (0.2 eV and 25%, with differences under 50% off and 85% right in sign). RPBE met it. Trends between faces are barely tested. No measured case had a halogen, a precursor or a large ligand, or was on Mo or a silicide.", "In all 26 whole reactions that were checked against tabulated enthalpies (of metal halides, carbonyls and RuO₄), all four methods put the way from the gaseous precursor to the film too far uphill, by a mean 1.6 to 1.9 eV a molecule (47% to 57% of the mean size). Their spread doesn't show this error, and how it's shared among the steps is unknown.", "A random 162 steps were searched again on PET-MAD alone, about three times as hard and from another seed. In rev-vdW-DF2 its top was over 0.1 eV lower (about 14% of a typical barrier) in 24, and that much higher in 11. Only 10 of the lower ones were converged saddles that lead to the products, and those were at most 0.5 eV lower.", "As a test of the program alone, VASP made r²SCAN+rVV10 single points on the same structures for 1099 steps of smaller fragments without spin. Its barriers differed from our DFT code's by a mean 0.004 eV (0.6% of their mean size), and by at most 0.03."], "outcome": "The top is a saddle that was converged on DFT's forces, with a negative curvature along its mode. DFT relaxations from its two sides gave the structures before and after it. Those could stop at 0.05 eV/Å, so either may be a shelf and no true minimum.", "top_above_the_reactants_eV": {"rev-vdW-DF2": 1.0, "r²SCAN+rVV10": 1.13, "optB88-vdW": 1.0, "RPBE": 0.9, "range": "0.23 eV, 23% of their mean size (0.13 eV without RPBE)"}, "reaction_energy_eV": {"rev-vdW-DF2": 0.58, "r²SCAN+rVV10": 0.58, "optB88-vdW": 0.58, "RPBE": 0.35, "range": "0.23 eV, 44% of their mean size (0.00 eV without RPBE)", "signs": "agree"}, "rates": {"about": "By transition-state theory, at kT/h over the highest in free energy of the top and the two sides, with no tunnelling, diffusion or count of equivalent paths. Where two fragments meet, a constant is per site, and is to be multiplied by both coverages. The adsorbate's atoms vibrate harmonically on a rigid slab, with imaginary modes and those under 50 cm⁻¹ raised to that, which understates the entropy of what is loosely bound.", "°C": [200, 300, 400], "forward": {"rev-vdW-DF2_zero_point_change_to_the_top_eV": -0.1, "rev-vdW-DF2_prefactor_over_the_top_at_300_°C_per_s": "1.5e+13", "log10_rate_constant_per_s": {"rev-vdW-DF2": [3.4, 5.2, 6.4], "r²SCAN+rVV10": [2.1, 4.1, 5.5], "optB88-vdW": [3.5, 5.2, 6.4], "RPBE": [4.5, 6.1, 7.2], "range": [2.4, 2.0, 1.7], "range_without_RPBE": [1.4, 1.1, 0.9]}}, "backward": {"rev-vdW-DF2_zero_point_change_to_the_top_eV": -0.12, "rev-vdW-DF2_prefactor_over_the_top_at_300_°C_per_s": "1.8e+12", "log10_rate_constant_per_s": {"rev-vdW-DF2": [9.0, 9.6, 10.0], "r²SCAN+rVV10": [7.7, 8.5, 9.1], "optB88-vdW": [9.0, 9.6, 10.0], "RPBE": [7.6, 8.5, 9.1], "range": [1.4, 1.1, 0.9], "range_without_RPBE": [1.3, 1.1, 0.9]}}}, "in_rev-vdW-DF2": {"apart": {"RuCl2(CO)3*": "Ru to 2 Ru and 1 Si; C to 1 Ru (×2); Cl to 1 Ru (×2)", "H*": "H to 1 Ru", "RuCl(CO)3*": "Ru to 2 Ru and 1 Si; C to 1 Ru (×2); Cl to 1 Ru", "HCl*": "Cl to 1 Ru"}, "along_the_path": {"before": {"eV_against_the_top_on_the_structures_mesh": -1.08, "parting_Ru1–Cl9_Å": 2.52, "forming_Cl9–H10_Å": 3.09, "bonded": "Ru to 2 Ru and 1 Si; C to 1 Ru (×2); Cl to 1 Ru (×2); H to 1 Ru"}, "top": {"eV_against_the_top_on_the_structures_mesh": 0.0, "parting_Ru1–Cl9_Å": 3.71, "forming_Cl9–H10_Å": 1.53, "bonded": "Ru to 2 Ru and 1 Si; C to 1 Ru (×2); Cl to 1 Ru (×2); H to 1 Ru"}, "after": {"eV_against_the_top_on_the_structures_mesh": -0.17, "parting_Ru1–Cl9_Å": 3.93, "forming_Cl9–H10_Å": 1.31, "bonded": "Ru to 2 Ru and 1 Si; C to 1 Ru (×2); Cl to 1 Ru"}}, "at_the_top": {"bonds_to_the_slab_Å": {"Ru1–Si(s)": [2.4], "Ru1–Ru(s)": [2.88, 2.9], "C2–Ru(s)": [2.11], "C6–Ru(s)": [2.25], "Cl8–Ru(s)": [2.53], "Cl9–Ru(s)": [2.62], "H10–Ru(s)": [1.99]}, "own_bonds_Å": {"Ru1–C2": 1.99, "C2–O3": 1.18, "Ru1–C4": 1.95, "C4–O5": 1.15, "Ru1–C6": 1.96, "C6–O7": 1.18, "Ru1–Cl8": 2.51, "Cl9–H10": 1.53}, "bader_charge_e": -0.87, "bader_charges_e": {"Ru1": 0.5, "C2": 0.77, "O3": -1.09, "C4": 0.98, "O5": -1.07, "C6": 0.78, "O7": -1.09, "Cl8": -0.47, "Cl9": -0.36}, "work_function_eV": {"clean": 5.14, "with_it": 5.76}, "d_band_centre_of_the_bonded_atoms_when_clean_eV": -1.33, "largest_move_of_a_slab_atom_Å": 0.16, "wavenumbers_cm-1": "603i 25 52 57 70 77 83 96 105 112 139 183 196 218 221 232 327 343 352 400 425 430 434 454 504 518 775 1793 1825 2027", "structure_Å": "Ru1 0.00 0.00 2.10; C2 -0.20 1.98 2.11; O3 -0.27 2.80 2.95; C4 -0.02 -0.66 3.94; O5 -0.04 -1.06 5.01; C6 -1.95 -0.18 2.20; O7 -2.90 -0.22 2.89; Cl8 2.50 0.06 2.29; Cl9 1.23 -3.49 2.45; H10 0.46 -4.52 1.63; Si(s) 0.69 -0.48 -0.15; Ru(s) -0.17 1.96 0.00; Ru(s) -1.93 -0.35 -0.04; Ru(s) 3.26 -0.41 -0.07; Ru(s) 1.50 -2.82 -0.07; Ru(s) -0.15 -5.21 -0.13"}}, "run_times": ["a search for a fragment's poses with the learned potential PET-MAD (73 atoms): 981 s on 16 vCPUs (AMD EPYC).", "a search for a step's saddles with the learned potential PET-MAD (74 atoms): 1,097 s on 16 vCPUs (AMD EPYC).", "rev-vdW-DF2 search for a saddle and its ends in our DFT code, with the learned potential PET-MAD choosing the steps, 2 runs (74 atoms): 496 to 3,157 s each on 16 vCPUs (AMD EPYC).", "rev-vdW-DF2 relaxation of a slab in our DFT code (64 atoms): 22 s on 16 vCPUs (AMD EPYC).", "rev-vdW-DF2 single point on a slab in our DFT code, with a search for lower electronic states, 3 runs (64 to 74 atoms): 13 to 288 s each on 16 vCPUs (AMD EPYC).", "r²SCAN+rVV10 single point on a slab in our DFT code, with a search for lower electronic states, 2 runs (64 to 74 atoms): 79 to 127 s each on 16 vCPUs (AMD EPYC).", "optB88-vdW single point on a slab in our DFT code, with a search for lower electronic states, 2 runs (64 to 74 atoms): 22 to 59 s each on 16 vCPUs (AMD EPYC).", "RPBE single point on a slab in our DFT code, with a search for lower electronic states, 2 runs (64 to 74 atoms): 19 to 50 s each on 16 vCPUs (AMD EPYC).", "searches for saddles and their ends with a learned potential, and not DFT (74 atoms): 26 s on one shared H100.", "rev-vdW-DF2 force constants of an adsorbate by finite differences in our DFT code, 2 runs (74 atoms): 416 to 599 s each on 16 vCPUs (AMD EPYC)."]}